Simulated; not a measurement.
{"formula": "Cu2HgGeSeS3", "space_group": "Cm", "property": "point defect", "of": {"defect": "Ni on Cu's site"}, "method": {"name": "DD-RSH-CAM supercell at one k-point, with the atoms held where r²SCAN left them after a search in PBEsol, and corrected for its size", "program": "VASP 6.6.1, with our DFT code for the band gap and the permittivities, and pydefect 0.10.1 for the correction", "known_error": "Only four levels of V to Ni in semiconductors were checked, which were 0.5 eV from measured ones on average and up to 1.2."}, "notes": ["Charges from +3 to −1 were calculated, in a supercell of 48 atoms whose images lie 10.3 Å apart. There, at one mean-value k-point, away from Γ, VASP relaxed 23 defect structures with PBEsol, and then, with r²SCAN, the best at each charge that the defect held. A relaxation stops, often at its first step in the second functional, once it is predicted to gain under 4 meV more in the first or 8 meV in the second, and that gain is counted. One that runs out of steps may have up to 50 meV left. The size correction (after Kumagai and Oba) uses a static permittivity of 12.9 to 16.3 by axis, from our DFT code's perturbation theory with r²SCAN. That functional gives this crystal a direct gap of only 0.24 eV, so the permittivity is a rough one, from a coarse k-mesh that avoids the points of high symmetry.", "Where Ni has a partly filled d or f shell, its levels are less sure, since its structures and spins come from semilocal functionals, and a hybrid too can misplace such a shell.", "The remaining notes are on the crystal's structure and ground state.", "r²SCAN puts Cu's and Ag's filled d levels too high, so such a compound's gap is typically 0.6 to 1.1 eV too narrow, and can close."], "caution": "Some of these results are doubtful; see the notes after them.", "values": {"host_band_gap_eV": 1.26, "stable_charges": null, "transition_levels": [{"charges": "+1/0", "above_valence_band_eV": null, "below_conduction_band_eV": null}]}, "structure": {"cell": {"a": 7.894, "b": 7.877, "c": 6.596, "beta": 126.21}, "sites": [["Cu", "4b", 0, 0.2351, 0], ["Hg", "2a", 0.4911, 0, 0.4839], ["Ge", "2a", 0.9815, 0, 0.4806], ["Se", "2a", 0.3548, 0, 0.7649], ["S", "2a", 0.8938, 0, 0.7505], ["S", "4b", 0.3546, 0.2751, 0.2156]], "relaxed_in": "r²SCAN", "starting_structure": "a calculated one from the Open Quantum Materials Database"}, "ground_state": {"method": "r²SCAN", "program": "our DFT code", "energy_above_hull_meV_per_atom": 24, "magnetic_order": "none"}, "notes_on_the_results": {"notes": ["Those differ slightly, which adds to the error of any difference between the runs, and can by itself fail a check.", "VASP then ran DD-RSH-CAM on four of the defect's structures and on the perfect cell, with the atoms held. Those are the states that were stable in r²SCAN or might become so, with any other spin that lay lowest in PBEsol but that neither of the two could hold, and the hybrid hasn't tested any other charge. The valence-band top is the perfect cell's highest level, moved by r²SCAN's step from its k-point to the true top, and the gap of 1.3 eV is DD-RSH-CAM's by our DFT code. These values leave out spin–orbit coupling, which hardly changes the ground state's gap. DD-RSH-CAM's share of exact exchange falls from 100% at short range to 8% at long range, which is the inverse of the crystal's electronic permittivity, and is half way between at 0.4 Å. In our tests DD-RSH-CAM gives Cu₂O its measured gap, but makes those of CuCl, CuBr and CuI 0.5 to 0.8 eV too wide.", "A charge of +3 isn't counted, since its last carriers may belong to the host, and stay near the defect only in so small a cell. But it may be a real state of the defect.", "As the Fermi level rises through the gap, the defect's charge seems to go from +3 to +1, then 0. (+3/+1) isn't settled: at a charge of +2, a further electron may well be held like the one before it, but this method can't show by how much. Whatever that state's energy, the charges +3 and +1 cross 0.70 eV above the valence-band top and 0.56 eV below the conduction-band bottom. The charge of +1 may not be stable at all, since the state at a charge of +2 may lie lower. (+1/0) isn't settled: at a charge of 0, a further electron may well be held like the one before it, but this method can't show by how much. It isn't known whether the defect can turn negative.", "Counting from the valence-band top, the study from r²SCAN's energies, in HSE06's gap of 0.9 eV, has (+1/0) at 0.68 eV. That puts (+1/0) 0.27 eV below HSE06's conduction-band bottom.", "At a charge of +1, with two unpaired electrons and 94% of the atoms' spin on one Ni, it has 3 S at 2.26 to 2.29 Å and 1 Se at 2.42 Å, where Cu had 3 S at 2.29 Å and 1 Se at 2.44 Å. At a charge of +3, with two unpaired electrons and 93% of the atoms' spin on one Ni and two Cu, it has 3 S at 2.22 to 2.25 Å and 1 Se at 2.37 Å, where Cu had 3 S at 2.29 Å and 1 Se at 2.44 Å.", "At a charge of +3, DD-RSH-CAM leaves a force of 1.1 eV/Å, net of any in the perfect cell, on an atom, so that state might gain up to some tenths of an eV by relaxing.", "These further numbers aren't settled. By DD-RSH-CAM's own states, at +3, +1, 0 and −1, (+1/0) lies 0.48 eV inside the conduction band.", "No charge more positive than +3 was calculated, though it may reach one, so a level may be missing. Only the nearest neighbours are listed, so longer bonds may be left out."]}, "run_times": {"this_property": ["Our DFT code, r²SCAN DFPT permittivity and Born charges with their ground state (8 atoms, 245 k-points, 11×11×11 k-mesh for the density and further k-points of its own for the field's response): 2.0 min on 16 vCPUs (AMD EPYC).", "Our DFT code, RPA@r²SCAN dielectric matrix at one q-point with its ground state (8 atoms, 4 k-points, 690 empty bands, 150 eV screening cutoff): 17 s on 16 vCPUs (AMD EPYC).", "Our DFT code, DD-RSH-CAM single point (8 atoms, 100 k-points): 81 s on 16 vCPUs (AMD EPYC).", "Our DFT code, DD-RSH-CAM's screened stand-in single point with band energies (8 atoms, 100 k-points, bands at 3 k-points): 2.0 min on 16 vCPUs (AMD EPYC).", "Our DFT code, r²SCAN single point (8 atoms, 60 k-points): 10 s on 4 vCPUs (AMD EPYC).", "Our DFT code, HSE06 single point with band energies, 2 runs (8 atoms, 100 k-points): 84 s (bands at 3 k-points) and 1.8 min (bands at 5 k-points) on 16 vCPUs (AMD EPYC).", "Our DFT code, HSE06 single point (8 atoms, 100 k-points): 56 s on 16 vCPUs (AMD EPYC).", "Our DFT code, r²SCAN single point with band energies (8 atoms, 128 k-points, bands at 4 k-points): 15 s on 4 vCPUs (AMD EPYC).", "Our DFT code, r²SCAN DFPT permittivity and Born charges with their ground state (8 atoms, 60 k-points): 2.8 min on 16 vCPUs (AMD EPYC).", "Our DFT code, r²SCAN DFPT Γ-point phonons with their ground state (8 atoms, 60 k-points): 13 min on 16 vCPUs (AMD EPYC).", "pydefect, finite-size charge corrections, 28 runs: 1 to 4 s each on 4 vCPUs, summing to 60 s.", "Its runs, timed or not, include those on the perfect crystal, and the semilocal search for the defect's structures."]}}